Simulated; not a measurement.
{"material": "amorphous Sc₀.₇Ta₀.₃O₁.₈ on Si", "family": "amorphous insulators on silicon, germanium and other cubic channels", "design": {"channel": "Si", "host": "Sc", "guest": "Ta", "share": 0.3, "nitrogen": 0}, "what": "one periodic stack of amorphous Sc₀.₇Ta₀.₃O₁.₈ and Si(001), with two interfaces", "formula": "Sc28Ta12O88Si88", "method": "A stack is periodic, with two abrupt interfaces on Si(001), and has no native oxide, interlayer, hydrogen or fixed charge. The insulator has just enough extra anions to take the electrons of the faces' cut bonds. The insulator was melted and quenched between the faces by the learned potential PET-MAD, with every mass set to 25 u, under restraints that keep the channel whole, its back bonds free of anions, the anions apart and the film unpolarised. Then r²SCAN relaxed it for up to about eight steps at one k-point, with the channel's inner planes held, and lined up the two sides by the potentials at their atoms. The insulator's edges are medians over 6 cells of the glass alone, which PET-MAD quenched and r²SCAN relaxed. They are from PBE0 with 1/ε∞ of exact exchange, in one snapshot of PET-MAD's zero-point and 300 K vibrations. The channel's edges are HSE06's at r²SCAN's lattice, with the valence edge raised as spin–orbit coupling raises r²SCAN's. The code is our DFT code, but for the channel's lattice and spin–orbit shift and the glass's ε∞, which are VASP's.", "check_against_measurements": {"summary": "This method failed its check, against internal photoemission from one group on 12 channels and photoemission from seven groups on silicon. Between channels, a change in the insulator's conduction edge over the channel's valence edge was 0.68 eV off (root mean square), where 0.5 was allowed and predicting no change gives 0.70. A change of insulator was 0.69 eV off for electrons, against 0.64, and 0.87 for holes, against 0.92. Without silica, both were about twice as far off as predicting no change. Against internal photoemission, the conduction edges of insulators other than silica lay 0.5 eV too low on silicon, on average, and 0.5 eV too high on germanium. Barriers for holes were 0.7 eV too high on average, and Al₂O₃'s and HfO₂'s on silicon 0.9 to 2.3 eV too high. Nine of the alloy channels weren't compared, SiGe among them. The channel's gap, which the barrier for electrons subtracts, is unchecked, as are the density, the permittivity and the bonds.", "properties": {}}, "caveats": ["The potential feels no long-range field, and it sets where the ions near the interface end up, and so the interface's dipole. Melting eight pairs again in r²SCAN moved their mean barriers by up to 0.7 eV, and the standard errors leave that out.", "A stack has a gap if r²SCAN gives it over 0.3 eV at its one k-point. The others are averaged in, and the mean is unsound if they are the majority.", "By our own rule, a cell is partly crystallised if its cations' strongest Bragg peak is over half a perfect crystal's. Glassy ones have 0.15 to 0.4 of it, and some lie between.", "The hybrid's gaps of these glasses can miss those of real films by about 2 eV either way. Silica's is 9.9 eV against a measured 8.9 (Afanas'ev and Stesmans, 2000)."], "against_photoemission": "This very pair wasn't compared. In the check's Sc₂O₃ on Si, the insulator's conduction edge over the channel's valence edge is 0.33 eV below one group's measured value, and the barrier for holes is 0.51 eV above what follows from that group's gap of the insulator. This design may miss by another amount.", "this_stack": {"electron_barrier_ev": 1.197, "hole_barrier_ev": 3.537, "r2scan_gap_at_one_k_point_ev": 1.161}, "mean_of_all_stacks": {"electron_barrier_ev": 1.297, "hole_barrier_ev": 3.435, "percent_with_a_gap": 100.0}, "partly_crystallised": false, "strongest_bragg_peak_of_the_cations": 0.252, "mean_atom_of_the_channel_faces": {"bonds_to_insulator_anions": 2.0, "bonds_to_insulator_cations": 0.0, "bonds_along_the_face": 0.0, "share_with_under_four_bonds": 0.0}, "largest_force_left_ev_angstrom": 0.036, "quench_ps": 13.8, "structure_from_learned_potential": {"lattice_angstrom": [[10.88, 0.0, 0.0], [0.0, 10.88, 0.0], [0.0, 0.0, 30.936]], "sites_fractional": [["Si", 0.0264, 0.0371, 0.4476], ["Si", 0.2354, 0.2336, 0.4289], ["Si", 0.9804, 0.4839, 0.4333], ["Si", 0.2637, 0.7744, 0.4505], ["Si", 0.4688, 0.989, 0.4438], ["Si", 0.7714, 0.283, 0.4431], ["Si", 0.5006, 0.5272, 0.4383], ["Si", 0.7238, 0.714, 0.4454], ["Si", 0.1199, 0.3755, 0.3903], ["Si", 0.375, 0.1157, 0.3912], ["Si", 0.1176, 0.8759, 0.4036], ["Si", 0.3619, 0.6376, 0.3975], ["Si", 0.6188, 0.378, 0.3985], ["Si", 0.8733, 0.1288, 0.401], ["Si", 0.6237, 0.8763, 0.4038], ["Si", 0.8624, 0.6229, 0.3943], ["Si", 0.9942, 0.2444, 0.3509], ["Si", 0.2421, 0.9907, 0.3521], ["Si", 0.9973, 0.7515, 0.3548], ["Si", 0.2505, 0.5038, 0.3515], ["Si", 0.5009, 0.25, 0.3522], ["Si", 0.7492, 0.9987, 0.3563], ["Si", 0.501, 0.7547, 0.3544], ["Si", 0.7427, 0.4964, 0.3509], ["Si", 0.125, 0.125, 0.3077], ["Si", 0.375, 0.375, 0.3077], ["Si", 0.125, 0.625, 0.3077], ["Si", 0.375, 0.875, 0.3077], ["Si", 0.625, 0.125, 0.3077], ["Si", 0.875, 0.375, 0.3077], ["Si", 0.625, 0.625, 0.3077], ["Si", 0.875, 0.875, 0.3077], ["Si", 0.0, 0.0, 0.2638], ["Si", 0.25, 0.25, 0.2638], ["Si", 0.0, 0.5, 0.2638], ["Si", 0.25, 0.75, 0.2638], ["Si", 0.5, 0.0, 0.2638], ["Si", 0.75, 0.25, 0.2638], ["Si", 0.5, 0.5, 0.2638], ["Si", 0.75, 0.75, 0.2638], ["Si", 0.125, 0.375, 0.2198], ["Si", 0.375, 0.125, 0.2198], ["Si", 0.125, 0.875, 0.2198], ["Si", 0.375, 0.625, 0.2198], ["Si", 0.625, 0.375, 0.2198], ["Si", 0.875, 0.125, 0.2198], ["Si", 0.625, 0.875, 0.2198], ["Si", 0.875, 0.625, 0.2198], ["Si", 0.0, 0.25, 0.1758], ["Si", 0.25, 0.0, 0.1758], ["Si", 0.0, 0.75, 0.1758], ["Si", 0.25, 0.5, 0.1758], ["Si", 0.5, 0.25, 0.1758], ["Si", 0.75, 0.0, 0.1758], ["Si", 0.5, 0.75, 0.1758], ["Si", 0.75, 0.5, 0.1758], ["Si", 0.125, 0.125, 0.1319], ["Si", 0.375, 0.375, 0.1319], ["Si", 0.125, 0.625, 0.1319], ["Si", 0.375, 0.875, 0.1319], ["Si", 0.625, 0.125, 0.1319], ["Si", 0.875, 0.375, 0.1319], ["Si", 0.625, 0.625, 0.1319], ["Si", 0.875, 0.875, 0.1319], ["Si", 0.9988, 0.0013, 0.0858], ["Si", 0.2499, 0.2493, 0.088], ["Si", 0.0042, 0.4931, 0.0903], ["Si", 0.2525, 0.7475, 0.0868], ["Si", 0.5016, 0.9979, 0.0896], ["Si", 0.7538, 0.2479, 0.0852], ["Si", 0.5032, 0.4991, 0.0852], ["Si", 0.7504, 0.7466, 0.0875], ["Si", 0.1205, 0.3678, 0.0439], ["Si", 0.3796, 0.1255, 0.0466], ["Si", 0.125, 0.874, 0.0435], ["Si", 0.3758, 0.62, 0.0402], ["Si", 0.6334, 0.3786, 0.04], ["Si", 0.8755, 0.1193, 0.0376], ["Si", 0.6197, 0.8703, 0.045], ["Si", 0.8776, 0.6119, 0.048], ["Si", 0.9844, 0.2681, 0.994], ["Si", 0.2704, 0.9879, 0.0028], ["Si", 0.0195, 0.7152, 0.0064], ["Si", 0.2259, 0.5082, 0.0001], ["Si", 0.5248, 0.2269, 0.0018], ["Si", 0.7188, 0.0072, 0.999], ["Si", 0.4733, 0.7763, 0.9985], ["Si", 0.784, 0.4837, 0.9959], ["Ta", 0.8168, 0.6498, 0.5495], ["O", 0.0539, 0.2123, 0.8612], ["Sc", 0.0481, 0.0628, 0.5568], ["O", 0.0526, 0.2313, 0.9481], ["O", 0.5348, 0.1871, 0.8557], ["O", 0.6049, 0.6231, 0.4591], ["O", 0.1392, 0.0073, 0.6951], ["O", 0.8087, 0.2606, 0.5891], ["O", 0.8285, 0.9119, 0.7196], ["Sc", 0.2324, 0.0144, 0.7602], ["O", 0.118, 0.8818, 0.8565], ["O", 0.0569, 0.9479, 0.7707], ["O", 0.1106, 0.6908, 0.805], ["Sc", 0.4323, 0.0183, 0.8589], ["O", 0.6828, 0.9204, 0.6169], ["O", 0.5042, 0.3869, 0.5513], ["Sc", 0.2833, 0.252, 0.941], ["Ta", 0.7469, 0.0838, 0.6091], ["Sc", 0.5442, 0.5754, 0.5375], ["O", 0.4667, 0.5234, 0.9069], ["O", 0.0923, 0.237, 0.589], ["Sc", 0.0193, 0.7915, 0.5992], ["O", 0.4199, 0.6485, 0.5797], ["O", 0.3644, 0.931, 0.7148], ["O", 0.3183, 0.9486, 0.8132], ["O", 0.0549, 0.5575, 0.4692], ["Ta", 0.8054, 0.3198, 0.7633], ["O", 0.3131, 0.2953, 0.4685], ["O", 0.4956, 0.0651, 0.4874], ["Sc", 0.5369, 0.3374, 0.8945], ["O", 0.8162, 0.9531, 0.8239], ["O", 0.3722, 0.6356, 0.8459], ["O", 0.1374, 0.1397, 0.4512], ["O", 0.3459, 0.1181, 0.6317], ["Sc", 0.6784, 0.3134, 0.5455], ["O", 0.3862, 0.8378, 0.8811], ["O", 0.5814, 0.9145, 0.7585], ["Ta", 0.2099, 0.2535, 0.8411], ["O", 0.3403, 0.804, 0.6323], ["O", 0.3344, 0.3311, 0.8829], ["Sc", 0.028, 0.5256, 0.8154], ["O", 0.2686, 0.1219, 0.8819], ["O", 0.5766, 0.7898, 0.6771], ["O", 0.9366, 0.484, 0.8724], ["Sc", 0.2809, 0.9604, 0.6551], ["Ta", 0.3472, 0.3683, 0.5217], ["O", 0.7492, 0.5646, 0.9545], ["O", 0.0778, 0.7496, 0.7159], ["O", 0.519, 0.7356, 0.9503], ["O", 0.3696, 0.8808, 0.4572], ["O", 0.9995, 0.0152, 0.4982], ["Sc", 0.9524, 0.3689, 0.5954], ["Sc", 0.6888, 0.0282, 0.7229], ["Sc", 0.8711, 0.3051, 0.8837], ["Sc", 0.7028, 0.1185, 0.8339], ["O", 0.3208, 0.2157, 0.5543], ["Sc", 0.8062, 0.9456, 0.8981], ["O", 0.6115, 0.1419, 0.5741], ["O", 0.6487, 0.7112, 0.5648], ["O", 0.8793, 0.3713, 0.979], ["Sc", 0.2054, 0.6352, 0.7381], ["O", 0.9729, 0.7421, 0.5402], ["O", 0.1736, 0.5352, 0.679], ["Sc", 0.4571, 0.0793, 0.5483], ["O", 0.7149, 0.2467, 0.4893], ["O", 0.1067, 0.479, 0.7544], ["O", 0.7163, 0.4989, 0.5407], ["Sc", 0.2865, 0.7985, 0.5637], ["O", 0.1764, 0.427, 0.837], ["O", 0.2174, 0.4579, 0.5388], ["O", 0.6419, 0.6909, 0.8633], ["O", 0.959, 0.4232, 0.6554], ["Sc", 0.7779, 0.7947, 0.6595], ["Sc", 0.7901, 0.58, 0.893], ["Sc", 0.04, 0.7771, 0.9088], ["O", 0.8488, 0.7004, 0.6089], ["O", 0.9457, 0.5136, 0.5568], ["Sc", 0.0946, 0.0768, 0.909], ["O", 0.7111, 0.1653, 0.763], ["Ta", 0.0074, 0.9006, 0.7112], ["O", 0.3714, 0.6559, 0.6998], ["O", 0.3205, 0.4101, 0.6199], ["O", 0.7864, 0.7238, 0.4924], ["Ta", 0.7443, 0.6003, 0.7523], ["O", 0.732, 0.119, 0.6673], ["O", 0.131, 0.6211, 0.9911], ["O", 0.4375, 0.9085, 0.5646], ["O", 0.4647, 0.2667, 0.9543], ["O", 0.228, 0.0694, 0.961], ["O", 0.8818, 0.3833, 0.4531], ["O", 0.1549, 0.9322, 0.5848], ["O", 0.9511, 0.7455, 0.9626], ["Ta", 0.4911, 0.6905, 0.8916], ["O", 0.9522, 0.8726, 0.6528], ["Ta", 0.2571, 0.7801, 0.8344], ["O", 0.7074, 0.3985, 0.8899], ["Sc", 0.2989, 0.6039, 0.6346], ["O", 0.8673, 0.4902, 0.7819], ["O", 0.1637, 0.6733, 0.5924], ["Sc", 0.5296, 0.7992, 0.6065], ["O", 0.7943, 0.6466, 0.6993], ["O", 0.4331, 0.5004, 0.4856], ["O", 0.185, 0.6731, 0.8895], ["O", 0.7341, 0.9336, 0.9548], ["O", 0.3248, 0.7477, 0.7736], ["Sc", 0.2774, 0.5143, 0.8872], ["Sc", 0.6716, 0.8314, 0.8096], ["O", 0.2509, 0.4384, 0.9536], ["Ta", 0.0751, 0.3995, 0.6983], ["O", 0.6035, 0.953, 0.8543], ["Sc", 0.0978, 0.6019, 0.5276], ["O", 0.9773, 0.9554, 0.9205], ["O", 0.2378, 0.1846, 0.7872], ["O", 0.5887, 0.6806, 0.7633], ["O", 0.1758, 0.2749, 0.6751], ["O", 0.3698, 0.8825, 0.9881], ["O", 0.8884, 0.7553, 0.8744], ["O", 0.9482, 0.296, 0.7315], ["O", 0.2328, 0.7345, 0.5011], ["O", 0.8235, 0.2766, 0.8218], ["Sc", 0.9614, 0.8383, 0.8163], ["O", 0.7953, 0.1316, 0.8896], ["Ta", 0.4664, 0.7835, 0.7264], ["Ta", 0.2518, 0.2577, 0.6178], ["O", 0.6829, 0.429, 0.742], ["O", 0.6239, 0.1218, 0.9891], ["O", 0.898, 0.0257, 0.5871], ["O", 0.822, 0.7246, 0.7881]]}, "structure_after_r2scan": {"lattice_angstrom": [[10.88, 0.0, 0.0], [0.0, 10.88, 0.0], [0.0, 0.0, 30.936]], "sites_fractional": [["Si", 0.0295, 0.0387, 0.4463], ["Si", 0.2392, 0.2328, 0.4284], ["Si", 0.9835, 0.484, 0.4321], ["Si", 0.2701, 0.7761, 0.4481], ["Si", 0.474, 0.9889, 0.4408], ["Si", 0.7749, 0.2851, 0.4418], ["Si", 0.5058, 0.5302, 0.4362], ["Si", 0.7294, 0.7156, 0.4433], ["Si", 0.1242, 0.3758, 0.3906], ["Si", 0.3768, 0.1162, 0.3901], ["Si", 0.1199, 0.8771, 0.4036], ["Si", 0.3653, 0.6385, 0.3963], ["Si", 0.6215, 0.3785, 0.3982], ["Si", 0.8761, 0.1303, 0.4007], ["Si", 0.6286, 0.877, 0.4028], ["Si", 0.8656, 0.6231, 0.3934], ["Si", 0.9968, 0.2462, 0.3508], ["Si", 0.2428, 0.9913, 0.3516], ["Si", 0.9995, 0.7528, 0.3542], ["Si", 0.252, 0.5043, 0.351], ["Si", 0.5023, 0.2512, 0.3517], ["Si", 0.7519, 0.0006, 0.3553], ["Si", 0.5035, 0.7559, 0.3535], ["Si", 0.7443, 0.4973, 0.3504], ["Si", 0.125, 0.125, 0.3077], ["Si", 0.375, 0.375, 0.3077], ["Si", 0.125, 0.625, 0.3077], ["Si", 0.375, 0.875, 0.3077], ["Si", 0.625, 0.125, 0.3077], ["Si", 0.875, 0.375, 0.3077], ["Si", 0.625, 0.625, 0.3077], ["Si", 0.875, 0.875, 0.3077], ["Si", 0.0, 0.0, 0.2638], ["Si", 0.25, 0.25, 0.2638], ["Si", 0.0, 0.5, 0.2638], ["Si", 0.25, 0.75, 0.2638], ["Si", 0.5, 0.0, 0.2638], ["Si", 0.75, 0.25, 0.2638], ["Si", 0.5, 0.5, 0.2638], ["Si", 0.75, 0.75, 0.2638], ["Si", 0.125, 0.375, 0.2198], ["Si", 0.375, 0.125, 0.2198], ["Si", 0.125, 0.875, 0.2198], ["Si", 0.375, 0.625, 0.2198], ["Si", 0.625, 0.375, 0.2198], ["Si", 0.875, 0.125, 0.2198], ["Si", 0.625, 0.875, 0.2198], ["Si", 0.875, 0.625, 0.2198], ["Si", 0.0, 0.25, 0.1758], ["Si", 0.25, 0.0, 0.1758], ["Si", 0.0, 0.75, 0.1758], ["Si", 0.25, 0.5, 0.1758], ["Si", 0.5, 0.25, 0.1758], ["Si", 0.75, 0.0, 0.1758], ["Si", 0.5, 0.75, 0.1758], ["Si", 0.75, 0.5, 0.1758], ["Si", 0.125, 0.125, 0.1319], ["Si", 0.375, 0.375, 0.1319], ["Si", 0.125, 0.625, 0.1319], ["Si", 0.375, 0.875, 0.1319], ["Si", 0.625, 0.125, 0.1319], ["Si", 0.875, 0.375, 0.1319], ["Si", 0.625, 0.625, 0.1319], ["Si", 0.875, 0.875, 0.1319], ["Si", 1.0, 0.0006, 0.0858], ["Si", 0.2497, 0.2502, 0.0877], ["Si", 0.0032, 0.4945, 0.0896], ["Si", 0.251, 0.7488, 0.0864], ["Si", 0.5029, 0.998, 0.0894], ["Si", 0.7535, 0.249, 0.0859], ["Si", 0.5014, 0.5011, 0.0856], ["Si", 0.7496, 0.7483, 0.0876], ["Si", 0.1206, 0.3683, 0.0427], ["Si", 0.3829, 0.1291, 0.0465], ["Si", 0.1247, 0.8749, 0.0416], ["Si", 0.3755, 0.6233, 0.0397], ["Si", 0.6338, 0.3823, 0.0411], ["Si", 0.8759, 0.1215, 0.0388], ["Si", 0.6205, 0.8713, 0.0439], ["Si", 0.8786, 0.6181, 0.0474], ["Si", 0.9767, 0.2723, 0.9945], ["Si", 0.2724, 0.9939, 0.0034], ["Si", 0.0204, 0.7143, 0.0034], ["Si", 0.2277, 0.5088, 0.9996], ["Si", 0.5339, 0.2278, 0.0026], ["Si", 0.7247, 0.0085, 0.9994], ["Si", 0.4707, 0.782, 0.998], ["Si", 0.7807, 0.4907, 0.9972], ["Ta", 0.8272, 0.6536, 0.5475], ["O", 0.0691, 0.2168, 0.8604], ["Sc", 0.057, 0.0633, 0.5546], ["O", 0.0276, 0.236, 0.9457], ["O", 0.5518, 0.1882, 0.8562], ["O", 0.6094, 0.6261, 0.4582], ["O", 0.1534, 0.0094, 0.6934], ["O", 0.8183, 0.2669, 0.5885], ["O", 0.8435, 0.9188, 0.7175], ["Sc", 0.2481, 0.015, 0.7594], ["O", 0.1332, 0.875, 0.8533], ["O", 0.0722, 0.9484, 0.7693], ["O", 0.1294, 0.6859, 0.803], ["Sc", 0.4461, 0.02, 0.8588], ["O", 0.6953, 0.9242, 0.6147], ["O", 0.5144, 0.3931, 0.5485], ["Sc", 0.3056, 0.2545, 0.9413], ["Ta", 0.7562, 0.0896, 0.6078], ["Sc", 0.5551, 0.5796, 0.5338], ["O", 0.4817, 0.5236, 0.9061], ["O", 0.1049, 0.2366, 0.587], ["Sc", 0.0329, 0.7893, 0.5979], ["O", 0.4316, 0.6519, 0.5771], ["O", 0.3798, 0.9335, 0.7134], ["O", 0.3338, 0.9501, 0.8124], ["O", 0.0586, 0.5582, 0.4679], ["Ta", 0.8197, 0.3214, 0.7634], ["O", 0.3209, 0.2944, 0.4674], ["O", 0.5051, 0.0671, 0.4839], ["Sc", 0.5548, 0.3406, 0.8943], ["O", 0.8311, 0.9518, 0.8238], ["O", 0.3903, 0.6351, 0.8448], ["O", 0.1415, 0.1408, 0.452], ["O", 0.3564, 0.1206, 0.6312], ["Sc", 0.6878, 0.3181, 0.5445], ["O", 0.4022, 0.8385, 0.8791], ["O", 0.5963, 0.9158, 0.7569], ["Ta", 0.2266, 0.2536, 0.8412], ["O", 0.3526, 0.8067, 0.6296], ["O", 0.3519, 0.3311, 0.8823], ["Sc", 0.0438, 0.5235, 0.8147], ["O", 0.2799, 0.1235, 0.8835], ["O", 0.5894, 0.795, 0.6751], ["O", 0.9524, 0.4857, 0.8725], ["Sc", 0.2955, 0.9618, 0.6543], ["Ta", 0.3561, 0.3713, 0.5198], ["O", 0.7477, 0.5684, 0.9545], ["O", 0.0944, 0.7525, 0.7143], ["O", 0.522, 0.7392, 0.9505], ["O", 0.3755, 0.8822, 0.4564], ["O", 0.0002, 0.0149, 0.497], ["Sc", 0.9654, 0.3706, 0.5936], ["Sc", 0.7019, 0.0323, 0.7217], ["Sc", 0.8883, 0.3067, 0.8854], ["Sc", 0.72, 0.1192, 0.8336], ["O", 0.335, 0.2182, 0.5531], ["Sc", 0.8258, 0.944, 0.8986], ["O", 0.6226, 0.1448, 0.5717], ["O", 0.6585, 0.716, 0.5616], ["O", 0.8741, 0.378, 0.981], ["Sc", 0.2198, 0.6353, 0.7371], ["O", 0.9841, 0.7439, 0.5387], ["O", 0.189, 0.5369, 0.6777], ["Sc", 0.4699, 0.0815, 0.5445], ["O", 0.7191, 0.2489, 0.4884], ["O", 0.1208, 0.4788, 0.7529], ["O", 0.7267, 0.5033, 0.5383], ["Sc", 0.2982, 0.8, 0.561], ["O", 0.1933, 0.4273, 0.8365], ["O", 0.2226, 0.4548, 0.5375], ["O", 0.6588, 0.6955, 0.8643], ["O", 0.9738, 0.4284, 0.6533], ["Sc", 0.7914, 0.7992, 0.658], ["Sc", 0.808, 0.5843, 0.8946], ["Sc", 0.0597, 0.7759, 0.908], ["O", 0.8572, 0.7041, 0.607], ["O", 0.9558, 0.5162, 0.5556], ["Sc", 0.1, 0.0905, 0.9115], ["O", 0.7251, 0.1665, 0.763], ["Ta", 0.0227, 0.9031, 0.7098], ["O", 0.3859, 0.6599, 0.6977], ["O", 0.3327, 0.4119, 0.618], ["O", 0.7966, 0.7251, 0.4899], ["Ta", 0.7581, 0.6013, 0.7509], ["O", 0.7373, 0.1237, 0.6659], ["O", 0.1323, 0.6199, 0.9876], ["O", 0.4477, 0.9119, 0.5619], ["O", 0.4823, 0.2726, 0.9539], ["O", 0.227, 0.0842, 0.9633], ["O", 0.8857, 0.3842, 0.4527], ["O", 0.1632, 0.9301, 0.5813], ["O", 0.9539, 0.7397, 0.9583], ["Ta", 0.5061, 0.6914, 0.8916], ["O", 0.9673, 0.8709, 0.6515], ["Ta", 0.2747, 0.7792, 0.8328], ["O", 0.7248, 0.4006, 0.8897], ["Sc", 0.313, 0.6069, 0.6326], ["O", 0.8822, 0.4927, 0.7808], ["O", 0.1776, 0.6732, 0.5905], ["Sc", 0.542, 0.8041, 0.6034], ["O", 0.8069, 0.6496, 0.698], ["O", 0.4366, 0.504, 0.4834], ["O", 0.2049, 0.6739, 0.8885], ["O", 0.7503, 0.9382, 0.9549], ["O", 0.3409, 0.7501, 0.7723], ["Sc", 0.2935, 0.514, 0.8868], ["Sc", 0.6861, 0.8329, 0.8085], ["O", 0.2611, 0.4378, 0.9533], ["Ta", 0.0879, 0.402, 0.6965], ["O", 0.6161, 0.956, 0.8516], ["Sc", 0.108, 0.602, 0.5253], ["O", 0.9989, 0.953, 0.9188], ["O", 0.2564, 0.1837, 0.7875], ["O", 0.6022, 0.6817, 0.7615], ["O", 0.1873, 0.2779, 0.673], ["O", 0.3688, 0.889, 0.9848], ["O", 0.9088, 0.7542, 0.8725], ["O", 0.959, 0.2986, 0.7298], ["O", 0.2413, 0.7334, 0.4988], ["O", 0.84, 0.2796, 0.8218], ["Sc", 0.9771, 0.8371, 0.8152], ["O", 0.8155, 0.1293, 0.8886], ["Ta", 0.482, 0.7858, 0.7248], ["Ta", 0.2642, 0.2593, 0.6155], ["O", 0.6966, 0.4308, 0.742], ["O", 0.6288, 0.1211, 0.9877], ["O", 0.9094, 0.034, 0.5874], ["O", 0.8361, 0.7267, 0.7864]]}, "definitions": "The barrier for holes is the channel's valence edge less the insulator's, and that for electrons is the insulator's conduction edge less the channel's. By our own rule, the glass's valence edge passes over one filled level for every 20 anions, which in oxides usually puts it 0.2 to 0.7 eV under the highest, and with nitrogen can put it further. Its conduction edge passes over up to as many empty levels that are spread over fewer than ten atoms.", "run_times": ["r²SCAN and HSE06 on the channel's crystal in our DFT code (8 atoms): 26 s on 16 vCPUs (Intel Xeon).", "melt, quench and vibrations of the glass with PET-MAD, 6 runs (101 atoms): 3,150 to 4,320 s each on 4 vCPUs (AMD EPYC).", "r²SCAN relaxation of the glass in our DFT code, 6 runs (101 atoms): 267 to 1,305 s each on 16 vCPUs (AMD EPYC, Intel Xeon).", "levels of the glass in our DFT code, once with HSE06 and twice with dielectric-dependent PBE0, 6 runs (101 atoms): 251 to 356 s each on 16 vCPUs (AMD EPYC).", "melt and quench of the insulator on the channel with PET-MAD, 10 runs (216 atoms): 497 to 1,253 s each on 16 vCPUs (AMD EPYC, Intel Xeon).", "r²SCAN relaxation of the stack in our DFT code, 10 runs (216 atoms): 117 to 337 s each on 16 vCPUs (AMD EPYC, Intel Xeon)."]}